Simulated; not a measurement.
{"formula": "Lu2FeS4", "space_group": "Fd-3m", "property": "Bader charges", "method": {"name": "r²SCAN, with Bader's analysis of the density", "program": "our DFT code", "known_error": "In our tests on over 100 crystals, our DFT code's and VASP's mean charges of an element differed by 0.01 e in the median, and by about 0.3 e at most, in perchlorates, where our DFT code's match a calculation with all the electrons."}, "notes": ["A Bader charge is not an oxidation state: in a salt it's usually smaller, and in an alloy it also counts how the atoms share the space.", "Our own script averages the atoms' charges, and gives any maximum of the density on a bond between two like atoms of a non-metal or metalloid to those atoms.", "The remaining notes are on the crystal's structure and ground state.", "r²SCAN can choose the wrong magnetic order, or give one to a crystal that really has none."], "caution": "The crystal's structure or ground state is in some doubt; see the notes after the results.", "structure": {"origin_choice": 2, "cell": {"a": 10.797}, "sites": [["Lu", "16c", 0, 0, 0], ["Fe", "8b", 0.375, 0.375, 0.375], ["S", "32e", 0.2474, 0.2474, 0.2474]], "relaxed_in": "r²SCAN", "starting_structure": "a measured one from the Crystallography Open Database"}, "values": {"mean_charges_e": {"Lu": 1.98, "Fe": 1.17, "S": -1.28}, "mean_basin_volumes_Å3": {"Lu": 13.5, "Fe": 14.3, "S": 29.0}}, "ground_state": {"method": "r²SCAN", "program": "our DFT code", "energy_above_hull_meV_per_atom": 49, "magnetic_order": "antiferromagnetic"}, "notes_on_the_results": {"notes": ["The remaining notes are on the crystal's structure and ground state.", "In its magnetic order, a distortion strains the crystal by up to 0.6% and shifts atoms by up to 0.02 Å, which is averaged out in the structure that is given.", "Without a U, the gap in r²SCAN of a compound with moments on an open d shell can be several times too narrow."]}, "run_times": {"this_property": ["Our DFT code, r²SCAN single point with Bader charges (28 atoms, 72 k-points, spin-polarised): 49 s on 16 vCPUs (AMD EPYC)."]}}